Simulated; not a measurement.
{"formula": "EuMg3SiN4", "space_group": "I4_1/a", "property": "electric field gradients and quadrupole couplings", "method": {"name": "r²SCAN", "program": "dft", "known_error": "In our tests on 74 crystals, none a known magnet or with a U, 83 quadrupole couplings lay typically 10% from the measured ones, but small ones can be far off, and in four salts with nearly degenerate d orbitals Fe's Mössbauer splittings were mostly 1.6 to 3 times too large."}, "notes": ["The gradients are for atoms at rest. Vzz is the tensor's principal value of largest size. A coupling is the size of eQVzz/h, for the isotope's tabulated quadrupole moment Q (Stone, IAEA, INDC(NDS)-0833, 2021). A site's number counts its element's sites in the structure's order.", "Spin–orbit coupling is left out, which can move the gradients at and beside Eu. In our tests it moved some heavy elements' by next to nothing, and Bi's in Bi₂Se₃ by over half.", "We haven't compared a gradient at Eu with measurement, so the known error doesn't cover it.", "The gradients are those of the magnetic state, whose order, uneven filling of the orbitals or slight distortion can give a site a gradient or an asymmetry that the structure's symmetry forbids. Where it makes a site's atoms differ, the largest is given. An NQR line leaves out the hyperfine field of that order, which would split it.", "The remaining notes are on the crystal's structure and ground state.", "r²SCAN can make the volume of a compound of divalent Eu 5% too small.", "r²SCAN puts europium's filled 4f states too high, so the real gap may be much wider than r²SCAN's.", "r²SCAN can choose the wrong magnetic order, or give one to a crystal that really has none."], "caution": "Some of these results are doubtful; see the notes after them.", "values": {"sites": {"Eu": {"Vzz_1e21_V_per_m2": 17.2, "asymmetry": 0.82, "isotope": "151Eu", "quadrupole_coupling_size_MHz": 376, "highest_NQR_line_MHz": 102}, "Mg1": {"Vzz_1e21_V_per_m2": 2.49, "asymmetry": 0.21, "isotope": "25Mg", "quadrupole_coupling_size_MHz": 12.0, "highest_NQR_line_MHz": 3.56}, "Mg2": {"Vzz_1e21_V_per_m2": 2.68, "asymmetry": 0.57, "isotope": "25Mg", "quadrupole_coupling_size_MHz": 12.9, "highest_NQR_line_MHz": 3.66}, "Mg3": {"Vzz_1e21_V_per_m2": 2.47, "asymmetry": 0.48, "isotope": "25Mg", "quadrupole_coupling_size_MHz": 11.9, "highest_NQR_line_MHz": 3.42}, "Si": {"Vzz_1e21_V_per_m2": 1.26, "asymmetry": 0.88}, "N1": {"Vzz_1e21_V_per_m2": 1.56, "asymmetry": 0.92, "Vzz_axis": "towards a neighbouring Si", "isotope": "14N", "quadrupole_coupling_size_MHz": 0.772, "highest_NQR_line_MHz": 0.757}, "N2": {"Vzz_1e21_V_per_m2": 1.21, "asymmetry": 0.84, "Vzz_axis": "at 23° to its shortest bond (to Si)", "isotope": "14N", "quadrupole_coupling_size_MHz": 0.597, "highest_NQR_line_MHz": 0.574}, "N3": {"Vzz_1e21_V_per_m2": 1.42, "asymmetry": 0.28, "Vzz_axis": "at 35° to its shortest bond (to Si)", "isotope": "14N", "quadrupole_coupling_size_MHz": 0.701, "highest_NQR_line_MHz": 0.575}, "N4": {"Vzz_1e21_V_per_m2": 1.74, "asymmetry": 0.45, "Vzz_axis": "at 12° to its shortest bond (to Si)", "isotope": "14N", "quadrupole_coupling_size_MHz": 0.86, "highest_NQR_line_MHz": 0.741}}}, "structure": {"origin_choice": 2, "cell": {"a": 11.492, "c": 13.536}, "sites": [["Eu", "16f", 0.2291, 0.0126, 0.4116], ["Mg", "16f", -0.003, 0.1146, 0.3209], ["Mg", "16f", 0.0185, 0.089, 0.0603], ["Mg", "16f", 0.0277, 0.0949, 0.5616], ["Si", "16f", 0.0382, 0.0711, 0.8045], ["N", "16f", 0.0399, 0.4006, 0.9151], ["N", "16f", 0.053, 0.4257, 0.6994], ["N", "16f", 0.0828, 0.4238, 0.1853], ["N", "16f", 0.0954, 0.4163, 0.4511]], "relaxed_in": "r²SCAN", "starting_structure": "a measured one from the Crystallography Open Database"}, "ground_state": {"method": "r²SCAN", "program": "dft", "energy_above_hull_meV_per_atom": 0, "magnetic_order": "ferromagnetic"}, "notes_on_the_results": {"notes": ["By Löwdin's projections, N1's p orbital along the axis of Vzz holds 1.51 electrons, and the two across it 1.64 each on average; N3's p orbital along the axis of Vzz holds 1.56 electrons, and the two across it 1.63 each on average; N4's p orbital along the axis of Vzz holds 1.51 electrons, and the two across it 1.62 each on average. These counts move charge from anions to cations, so they compare only between sites with like neighbours, and to about 0.03 electron. In our tests an imbalance of under 0.2 electron followed the gradient poorly.", "Where the asymmetry is near 1, Vzz's sign and axis say little."]}, "run_times": {"this_property": ["r²SCAN single point with electric field gradients (72 atoms, 4×4×4 k-mesh, spin-polarised): 3.4 min on 16 vCPUs (AMD EPYC).", "r²SCAN single point (72 atoms, 4×4×4 k-mesh, spin-polarised): 3.9 min on 16 vCPUs (AMD EPYC).", "Together these used 2.0 vCPU-hours."]}}